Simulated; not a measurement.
{"material": "amorphous SiO₂/largely crystalline HfO₂ with an oxide layer of 50% Ba and 50% Tl, at 10.9×10¹⁴ cations/cm²", "family": "thinner and thicker dipole layers between amorphous silica and largely crystalline hafnia", "design": {"dopant": "Tl", "codopant": "Ba", "share": 50, "cations": 12}, "added_cations_1e14_per_cm2": {"Ba": 5.44, "Tl": 5.44}, "method": "Learned potentials made this structure. NEP89 quenched the two films, and PET-MAD relaxed them, and then, with every mass set to 25 u, melted the middle of the stack at 5000 K, held it at 3200 K for 4.5 ps, cooled it to 1400 K in 9 ps and then to 100 K, and relaxed it. r²SCAN at 500 eV (PAW, Γ point, dipole correction) then relaxed it for up to 12 steps, towards 0.12 eV/Å. Atoms tagged 0 stayed where the potentials put them, and those tagged 2 moved as one body. The undoped stacks' and crystalline oxides' values were calculated beforehand in the DFT code, with the same PAW files. A threshold shift is the vacuum step of a blank, which is the same stack with a layer of HfO₂, less this stack's. The blank's layer has as many cations as this one. What HSE06 adds to the blank is taken from a blank with eight. No cell was tested for whether bonds still join the silica to the hafnia.", "check_against_measurements": "At this dose the method failed its check. With La, Al and Y, mean shifts from the blank were 0.37 V off, where predicting no shift gives 0.29, though the three came out in the measured order. From the stack with no layer, which wasn't the check's zero, they were 0.20 V off. The measured values were interpolated or scaled from other doses, and the other elements and quantities are unchecked at this one. No measured shift was compared for Ba. No measured shift was compared for Tl.", "limits": "There is no silicon channel, gate metal or fixed charge, and the layer was put at the interface by hand. The potentials have no explicit long-range electrostatics. PET-MAD's energies favour large dipoles more than r²SCAN's do, so it probably exaggerates differences between layers. The slab's free faces can set its gap. The melt's height is fixed by an assumed volume for each oxide, which the added thickness mostly repeats.", "note": "This is one small glass. Its step scatters from glass to glass by 0.6 to 1.2 V, depending on the layer, so only the mean of many is a prediction. A state's shares are as the DFT code divides it among the atoms, and another division would give other shares.", "zero_of_the_shifts": "The blank only adds HfO₂ to HfO₂, which should shift nothing, yet its vacuum step lies 0.41 ± 0.05 V from that of the stack with no layer, for an unknown cause. So the zero of these shifts is unsure by about that much, and those from the blank were mostly more negative than the measured ones.", "threshold_shift_of_all_cells_V": {"mean": -1.543, "standard_error": 0.081, "cells": 124, "mean_from_the_stack_with_no_layer": -1.138}, "r2SCAN": {"vacuum_step_hafnia_less_silica_eV": 0.441, "slab_gap_eV": 3.1, "highest_filled_state_shares": {"O": 0.55, "Si": 0.01, "Hf": 0.01, "Tl": 0.4, "Ba": 0.03}, "lowest_empty_state_shares": {"O": 0.61, "Si": 0.19, "Hf": 0.0, "Tl": 0.15, "Ba": 0.04}, "threshold_shift_V": -2.315, "largest_force_left_eV_per_angstrom": 0.113, "dopants": {"Ba": {"effective_coordination_number": 5.03, "oxygen_bond_angstrom": 2.669, "share_of_its_oxygens_on_Si": 0.52, "share_of_its_oxygens_on_Hf": 0.48}, "Tl": {"effective_coordination_number": 2.55, "oxygen_bond_angstrom": 2.484, "share_of_its_oxygens_on_Si": 0.62, "share_of_its_oxygens_on_Hf": 0.31}}, "Si_O_Si_bridges": 43, "oxygens_on_one_Si": 10, "O_O_bonds": 0}, "structure_from_the_learned_potentials": {"cell_angstrom": [10.5, 10.5, 31.0], "elements": "O O O O Si O O Si O Si O Si O O O O O Si Si O O Si Si Si O Si O O O Si O O O Si Si O O O Si O Si O O Si O Si O O Si O O O O O Si O O O O O O Si O Si Si O O O Si O O Si O O Hf O O O O O Hf O Hf Hf O O O Hf Hf O Hf Hf O O Hf Hf O O O O O O O O O Hf O O Hf Hf O O O O O O O Hf O O O Hf Hf Hf O Hf Hf O O O Hf O O O Hf O O O Hf O Hf O Hf O O O O O Tl O Tl Tl Tl Ba O Ba Tl O Ba Ba Ba O Ba O Tl", "tags": "111010101100111010101010011111110101000001110000000000011001110011110001112212122212112122222111111122121221212212112121112111222212211221112122111111111111111111111", "positions_angstrom": [[3.758, 5.221, 12.046], [8.108, 8.252, 9.958], [9.725, 1.882, 12.215], [5.884, 2.443, 5.687], [7.33, 3.548, 16.11], [0.564, 1.267, 5.602], [0.34, 8.782, 9.93], [8.22, 1.629, 8.487], [8.834, 5.864, 9.292], [4.324, 5.068, 10.545], [4.979, 0.571, 7.453], [3.121, 4.092, 7.87], [7.976, 0.47, 13.538], [7.636, 7.581, 14.7], [3.328, 7.378, 13.584], [8.508, 2.124, 5.448], [0.25, 10.42, 13.746], [9.2, 8.319, 6.064], [1.414, 7.833, 9.155], [8.0, 7.351, 5.458], [5.632, 1.056, 9.946], [5.835, 0.018, 8.706], [9.443, 0.334, 12.91], [1.862, 1.843, 8.964], [3.276, 1.653, 5.818], [4.403, 7.714, 9.268], [8.542, 2.182, 9.976], [3.281, 4.868, 9.302], [8.377, 2.548, 15.409], [3.976, 5.909, 13.573], [10.156, 4.197, 10.844], [0.924, 6.286, 9.482], [7.012, 6.582, 7.736], [10.101, 5.742, 10.288], [3.934, 6.487, 6.357], [2.902, 8.108, 9.821], [9.583, 1.3, 7.684], [5.411, 6.386, 5.663], [4.66, 1.943, 6.637], [0.157, 7.94, 5.415], [6.974, 6.236, 6.134], [7.62, 5.007, 15.343], [3.155, 1.868, 9.943], [9.928, 2.558, 10.758], [1.915, 0.639, 7.873], [9.534, 1.0, 6.081], [1.792, 3.168, 8.002], [2.84, 7.321, 5.498], [8.152, 7.243, 8.696], [7.395, 0.229, 8.299], [2.162, 9.77, 5.612], [4.149, 7.168, 7.799], [7.429, 4.682, 5.816], [3.195, 5.057, 6.582], [1.643, 8.293, 5.995], [5.651, 5.98, 13.8], [5.055, 6.517, 10.179], [9.048, 9.944, 5.813], [7.467, 2.858, 7.729], [9.267, 9.642, 11.778], [4.564, 1.717, 12.244], [9.516, 8.421, 10.816], [4.41, 3.12, 7.726], [1.981, 0.748, 6.227], [4.596, 2.081, 10.694], [0.631, 1.826, 9.993], [5.378, 9.023, 9.165], [5.861, 3.029, 15.595], [7.337, 3.072, 6.121], [9.196, 7.953, 7.667], [1.437, 8.235, 7.592], [6.668, 6.347, 15.089], [3.924, 1.959, 18.24], [0.34, 8.572, 21.864], [2.13, 0.562, 25.157], [0.378, 6.96, 25.581], [7.406, 3.455, 21.812], [2.134, 9.808, 23.573], [5.69, 3.484, 19.807], [5.631, 9.816, 23.569], [9.129, 0.563, 25.155], [5.63, 7.288, 23.77], [9.629, 10.116, 18.197], [5.63, 0.565, 25.153], [9.396, 6.066, 19.525], [4.718, 9.722, 14.839], [5.63, 2.038, 23.763], [7.466, 2.301, 19.609], [7.381, 8.402, 24.053], [7.381, 4.52, 25.526], [5.63, 5.815, 25.158], [0.382, 3.148, 24.055], [3.882, 4.519, 25.53], [0.344, 3.416, 21.956], [9.197, 9.949, 21.536], [0.282, 2.176, 20.317], [2.164, 8.652, 19.878], [7.341, 5.976, 21.309], [9.222, 8.918, 19.848], [2.119, 6.085, 19.701], [0.38, 4.518, 25.526], [9.131, 7.284, 23.76], [0.63, 0.6, 21.491], [7.383, 6.962, 25.58], [7.894, 0.77, 18.347], [7.381, 3.152, 24.052], [2.13, 7.281, 23.767], [9.264, 3.481, 19.778], [3.879, 8.4, 24.057], [9.055, 4.905, 21.35], [7.381, 9.77, 25.528], [0.379, 9.767, 25.524], [8.843, 1.201, 20.735], [2.13, 2.031, 23.765], [3.627, 0.508, 21.149], [7.356, 9.097, 21.874], [3.878, 6.961, 25.585], [5.683, 4.822, 21.376], [9.132, 2.034, 23.765], [0.375, 5.917, 21.555], [3.953, 3.39, 21.889], [2.075, 4.752, 21.419], [3.88, 3.151, 24.055], [3.77, 7.265, 20.266], [5.119, 5.969, 19.567], [2.11, 9.777, 21.511], [2.13, 5.811, 25.158], [5.63, 4.566, 23.571], [3.88, 1.711, 25.581], [3.882, 9.769, 25.53], [4.133, 2.18, 20.173], [7.379, 1.712, 25.578], [9.128, 9.811, 23.57], [5.234, 8.695, 19.784], [5.522, 9.849, 21.347], [9.131, 4.561, 23.569], [0.38, 1.709, 25.584], [3.811, 5.909, 21.751], [0.383, 7.392, 19.876], [3.859, 8.577, 21.967], [9.13, 5.814, 25.152], [0.442, 1.038, 18.599], [0.381, 8.397, 24.052], [2.133, 4.56, 23.574], [0.117, 8.204, 17.935], [6.001, 1.069, 20.466], [5.839, 6.588, 16.455], [5.176, 3.649, 10.555], [3.769, 7.982, 16.091], [9.269, 10.038, 16.298], [6.358, 8.827, 12.975], [0.061, 1.747, 15.644], [9.954, 4.636, 17.688], [6.748, 0.312, 15.999], [3.394, 4.923, 14.706], [7.187, 7.234, 18.87], [2.644, 0.306, 17.311], [9.832, 6.909, 11.446], [6.99, 2.834, 13.063], [3.038, 9.888, 13.042], [4.42, 4.502, 17.469], [7.423, 3.656, 17.728], [10.17, 8.032, 15.288], [2.105, 3.15, 20.053], [3.42, 2.629, 14.53]]}, "structure_after_r2SCAN": {"cell_angstrom": [10.5, 10.5, 31.0], "elements": "O O O O Si O O Si O Si O Si O O O O O Si Si O O Si Si Si O Si O O O Si O O O Si Si O O O Si O Si O O Si O Si O O Si O O O O O Si O O O O O O Si O Si Si O O O Si O O Si O O Hf O O O O O Hf O Hf Hf O O O Hf Hf O Hf Hf O O Hf Hf O O O O O O O O O Hf O O Hf Hf O O O O O O O Hf O O O Hf Hf Hf O Hf Hf O O O Hf O O O Hf O O O Hf O Hf O Hf O O O O O Tl O Tl Tl Tl Ba O Ba Tl O Ba Ba Ba O Ba O Tl", "tags": "111010101100111010101010011111110101000001110000000000011001110011110001112212122212112122222111111122121221212212112121112111222212211221112122111111111111111111111", "positions_angstrom": [[3.61, 5.252, 11.99], [8.088, 8.274, 9.937], [9.738, 1.946, 12.204], [5.884, 2.443, 5.687], [6.623, 3.838, 16.012], [0.564, 1.267, 5.602], [0.316, 8.83, 9.931], [8.22, 1.629, 8.487], [8.836, 5.875, 9.29], [4.262, 5.095, 10.535], [4.979, 0.571, 7.453], [3.121, 4.092, 7.87], [7.816, 0.675, 13.4], [7.141, 7.941, 14.771], [2.869, 7.568, 13.183], [8.508, 2.124, 5.448], [0.03, 10.496, 13.833], [9.2, 8.319, 6.064], [1.396, 7.876, 9.17], [8.0, 7.351, 5.458], [5.63, 1.083, 9.922], [5.835, 0.018, 8.706], [9.313, 0.438, 12.9], [1.862, 1.843, 8.964], [3.276, 1.653, 5.818], [4.384, 7.733, 9.269], [8.55, 2.21, 9.958], [3.249, 4.891, 9.275], [7.79, 2.92, 15.381], [3.589, 6.164, 13.423], [10.168, 4.234, 10.826], [0.917, 6.334, 9.495], [7.012, 6.582, 7.736], [10.097, 5.787, 10.303], [3.934, 6.487, 6.357], [2.892, 8.168, 9.797], [9.583, 1.3, 7.684], [5.411, 6.386, 5.663], [4.66, 1.943, 6.637], [0.157, 7.94, 5.415], [6.974, 6.236, 6.134], [6.968, 5.373, 15.465], [3.153, 1.854, 9.932], [9.929, 2.599, 10.749], [1.915, 0.639, 7.873], [9.534, 1.0, 6.081], [1.792, 3.168, 8.002], [2.84, 7.321, 5.498], [8.152, 7.243, 8.696], [7.395, 0.229, 8.299], [2.162, 9.77, 5.612], [4.149, 7.168, 7.799], [7.429, 4.682, 5.816], [3.195, 5.057, 6.582], [1.643, 8.293, 5.995], [5.215, 6.404, 13.766], [5.019, 6.532, 10.181], [9.048, 9.944, 5.813], [7.467, 2.858, 7.729], [9.22, 9.718, 11.762], [4.55, 1.756, 12.225], [9.48, 8.48, 10.822], [4.41, 3.12, 7.726], [1.981, 0.748, 6.227], [4.59, 2.095, 10.683], [0.628, 1.844, 9.987], [5.379, 9.024, 9.138], [5.26, 3.289, 15.298], [7.337, 3.072, 6.121], [9.196, 7.953, 7.667], [1.437, 8.235, 7.592], [6.115, 6.751, 15.134], [2.938, 2.504, 18.19], [-0.649, 9.071, 21.847], [1.119, 1.083, 25.122], [-0.633, 7.482, 25.546], [6.409, 3.964, 21.811], [1.123, 10.33, 23.538], [4.754, 3.964, 19.756], [4.62, 10.337, 23.534], [8.118, 1.085, 25.12], [4.62, 7.81, 23.735], [8.771, 10.557, 18.169], [4.619, 1.087, 25.119], [8.412, 6.531, 19.508], [4.296, 9.843, 14.576], [4.619, 2.56, 23.729], [6.489, 2.678, 19.462], [6.37, 8.924, 24.018], [6.37, 5.042, 25.491], [4.619, 6.337, 25.123], [-0.629, 3.67, 24.02], [2.871, 5.041, 25.495], [-0.677, 3.91, 21.909], [8.201, 10.437, 21.503], [-0.708, 2.661, 20.285], [1.158, 9.149, 19.855], [6.35, 6.47, 21.271], [8.287, 9.386, 19.833], [1.112, 6.57, 19.704], [-0.63, 5.04, 25.492], [8.12, 7.805, 23.726], [-0.383, 1.098, 21.469], [6.373, 7.484, 25.545], [6.968, 1.076, 18.231], [6.37, 3.674, 24.018], [1.12, 7.803, 23.732], [8.253, 3.933, 19.718], [2.868, 8.922, 24.022], [8.046, 5.355, 21.319], [6.37, 10.292, 25.493], [-0.632, 10.289, 25.489], [7.849, 1.659, 20.638], [1.12, 2.553, 23.731], [2.617, 1.018, 21.057], [6.344, 9.606, 21.806], [2.867, 7.483, 25.55], [4.705, 5.31, 21.337], [8.121, 2.556, 23.731], [-0.633, 6.406, 21.552], [2.96, 3.898, 21.836], [1.081, 5.244, 21.392], [2.869, 3.673, 24.02], [2.772, 7.739, 20.229], [4.129, 6.455, 19.518], [1.115, 10.289, 21.483], [1.119, 6.333, 25.124], [4.619, 5.088, 23.536], [2.869, 2.233, 25.546], [2.871, 10.291, 25.495], [3.15, 2.707, 20.126], [6.368, 2.234, 25.544], [8.117, 10.333, 23.535], [4.201, 9.206, 19.743], [4.503, 10.352, 21.304], [8.12, 5.082, 23.534], [-0.631, 2.231, 25.55], [2.825, 6.414, 21.725], [-0.604, 7.862, 19.934], [2.851, 9.087, 21.927], [8.119, 6.336, 25.118], [-0.434, 1.485, 18.586], [-0.63, 8.919, 24.017], [1.122, 5.082, 23.539], [-0.828, 8.613, 17.948], [5.0, 1.532, 20.356], [5.177, 7.055, 16.416], [5.128, 3.685, 10.539], [3.12, 8.28, 15.816], [8.698, 10.549, 16.237], [5.975, 8.993, 12.82], [-0.476, 2.118, 15.713], [9.156, 5.157, 17.738], [6.198, 0.588, 15.726], [2.959, 5.242, 14.578], [6.232, 7.796, 18.935], [1.894, 0.581, 17.535], [9.791, 6.962, 11.438], [6.853, 3.026, 12.962], [2.602, 10.082, 12.845], [3.757, 4.879, 17.345], [6.458, 3.842, 17.624], [9.646, 8.414, 15.421], [1.104, 3.646, 20.032], [2.995, 2.934, 14.245]]}, "run_times": ["melt and quench of 2 cells with the learned potential PET-MAD, 64 runs (165 atoms): 3,746 to 5,618 s each on 4 vCPUs (AMD EPYC).", "r²SCAN relaxation, 124 runs (165 atoms): 135 to 843 s each on 16 vCPUs (AMD EPYC, Intel Xeon).", "HSE06 single point, 4 runs (165 atoms): 507 to 550 s each on 16 vCPUs (AMD EPYC)."]}